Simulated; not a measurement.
{"formula": "CaLaCu4", "space_group": "Immm", "property": "electron–phonon coupling and superconductivity", "method": {"name": "Harmonic phonons and their coupling to the electrons by linear response in r²SCAN, without spin–orbit coupling, and then the isotropic Eliashberg equations, with an assumed μ* of 0.13, the conventional value (arXiv:cond-mat/9604124), which we take at the phonons' root mean square energy", "program": "dft", "known_error": "In our tests on 39 superconductors it gave 0.3 to 5.5 times the measured transition temperature, and typically 1.3 times, on 20 its λ was typically 1.5 times the value inferred from experiment, and a few metals that hardly superconduct, or don't, got transitions of up to 12 K."}, "notes": ["The mesh of phonons stands for a supercell 11 Å wide. The electrons' smearing of 0.4 eV, with which the phonons were calculated, can hide a weak charge-density wave. For the sums over the Fermi surface, the phonons and their coupling were interpolated onto a much denser mesh.", "Our own script gets the gap at 0 K, which is Δ and not 2Δ, from the isotropic transition by Mitrović's fit, the coherence length from that gap, and the penetration depth from λ and the plasma energy, as means over directions for a crystal without defects."], "caution": "Some of these results are doubtful; see the notes after them.", "values": {"electron_phonon_coupling_lambda": 0.46, "lambda_by_the_element_that_moves": {"Ca": 0.04, "La": 0.13, "Cu": 0.29}, "three_lowest_branches_share_of_lambda_percent": 45, "most_strongly_coupled_share_of_the_zone_that_gives_half_of_lambda_percent": 43, "superconducting_temperature_K": 0.44, "superconducting_temperature_at_other_mu_star_K": {"0.10": 0.83, "0.16": 0.19}, "superconducting_temperature_anisotropic_K": 0.46, "superconducting_temperature_by_mcmillans_formula_K": 0.52, "superconducting_temperature_by_allen_and_dynes_formula_K": 0.52, "superconducting_gap_meV": 0.066, "london_penetration_depth_nm": 54, "coherence_length_nm": 1100, "sommerfeld_coefficient_with_phonon_enhancement_mJ_per_K2_per_mol_of_formula_units": 13, "states_of_both_spins_at_fermi_level_per_eV_per_atom": 0.62, "plasma_energy_eV": 4.4, "root_mean_square_fermi_speed_1e6_m_per_s": 0.49, "coupling_weighted_logarithmic_mean_phonon_energy_meV": 9.6, "coupling_weighted_root_mean_square_phonon_energy_meV": 12, "lambda_times_mean_square_phonon_energy_meV2": 68, "phonon_energy_below_which_half_of_lambda_lies_meV": 9.9, "highest_phonon_energy_meV": 26}, "structure": {"cell": {"a": 4.227, "b": 7.296, "c": 7.801}, "sites": [["Ca", "2a", 0, 0, 0], ["La", "2c", 0.5, 0.5, 0], ["Cu", "8l", 0, 0.3332, 0.249]], "relaxed_in": "r²SCAN", "starting_structure": "a calculated one from the Alexandria database"}, "ground_state": {"method": "r²SCAN", "program": "dft", "energy_above_hull_meV_per_atom": 16, "magnetic_order": "none"}, "notes_on_the_results": {"notes": ["The anisotropic transition temperature is from equations that let the gap vary over the Fermi surface, and follow the density of states away from the Fermi level. At a quarter of that temperature, the middle 90% of the states at the Fermi level have gaps of 0.058 to 0.084 meV, a spread of 39% of their mean. With a transition under 1 K, that spread is unsure, and isn't among the values.", "With an eighth of the points on the mesh for the Fermi surface, λ comes out within 1%, and the transition within 0.1 K. The full mesh's density of states is within 3% of the converged one. The phonons' own mesh wasn't refined. At q = (0, 0.5, 0.5) and q = (0.5, 0, 0.5) in the reciprocal axes of the cell that is given, where a distortion would double the primitive cell, the phonons are merely interpolated, so an instability there could be missed."]}, "run_times": {"this_property": ["r²SCAN single point, 2 runs (6 atoms): 11 s (96 k-points) and 16 s (768 k-points) on 4 vCPUs (Intel Xeon).", "r²SCAN relaxation (6 atoms, 320 k-points, 4 steps): 15 s on 4 vCPUs (Intel Xeon 6975P-C).", "r²SCAN DFPT electron–phonon coupling with its ground state, Boltzmann resistivity and Eliashberg equations (6 atoms, 432 k-points, 16-point q-mesh, 8,192-point fine k- and q-mesh): 32 min on 60 vCPUs (Intel Xeon).", "Together these used 33 vCPU-hours."]}}